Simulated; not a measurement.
{"formula": "YScBr6", "space_group": "C2", "property": "spin–orbit splittings at the band edges", "method": {"name": "r²SCAN with spin–orbit coupling", "program": "dft", "known_error": "In our tests on 11 semiconductors with no atom heavier than tellurium, r²SCAN's split-off energies were typically 5% under the measured ones (in Carrier and Wei, arXiv:cond-mat/0403409), while its gaps are usually too narrow, and its spin splittings have had only one test against measurement (Sakano et al., arXiv:1205.3005)."}, "notes": ["The bands, and so the gap, were made self-consistent with spin–orbit coupling, with no atom moved.", "Coordinates of k are in the reciprocal axes of the conventional cell.", "The remaining notes are on the crystal's structure and ground state.", "The gap of a halide in r²SCAN+rVV10 is typically 25 to 35% too narrow, by our tests."], "caution": "Some of these results are doubtful; see the notes after them.", "structure": {"cell": {"a": 6.873, "b": 11.89, "c": 6.714, "beta": 109.85}, "sites": [["Y", "2a", 0, 0, 0], ["Sc", "2a", 0, 0.3327, 0], ["Br", "4c", 0.23, 0.1739, 0.249], ["Br", "4c", 0.2343, 0.3363, 0.7577], ["Br", "4c", 0.2439, 0.488, 0.2451]], "relaxed_in": "r²SCAN+rVV10", "starting_structure": "a guess, made by putting other elements into another crystal's structure, and relaxing or resizing it with learned potentials"}, "values": {"r²SCAN_gap_without_the_coupling_eV": 3.43, "r²SCAN_gap_with_the_coupling_eV": 3.3, "valence_top_at": "Γ", "conduction_bottom_at": "zone-boundary point k = (0, 1, 0)", "valence_spin_splitting_meV": 0, "valence_spin_splitting_coefficient_α_eV_Å": "under 0.05", "conduction_spin_splitting_meV": 0, "conduction_spin_splitting_coefficient_α_eV_Å": "under 0.05"}, "ground_state": {"method": "r²SCAN+rVV10", "program": "dft", "energy_above_hull_meV_per_atom": 4, "magnetic_order": "none"}, "notes_on_the_results": {"notes": ["Without the coupling, the valence edge at Γ has three levels within 157 meV. With it, the second pair of levels there lies 112 meV lower than the first, and the third 419 meV lower. The closest fit to one threefold level has a split-off energy of 343 meV. That doesn't count as a value, since without the coupling another level lies only 167 meV beyond them, and may be among those pairs.", "Without the coupling, the conduction edge isn't a threefold level that lies clear of the other bands, so it gets no split-off energy.", "Spins at the valence edge: the band's two branches lie within 1 meV of each other. Near Γ they have no splitting that is linear in k, or one with a coefficient under 0.05 eV Å. The fit gives about 0.026, which is too small to be resolved here.", "Spins at the conduction edge: the band's two branches lie within 1 meV of each other. Near the zone-boundary point k = (0, 1, 0) they have no splitting that is linear in k, or one with a coefficient under 0.05 eV Å. The fit gives about 0.010, which is too small to be resolved here."]}, "run_times": {"this_property": ["r²SCAN single point, 2 runs (8 atoms): 12 s (36 k-points) and 29 s (180 k-points) on 4 vCPUs (Intel Xeon).", "r²SCAN single point with band energies, 2 runs (8 atoms, 36 k-points): 8 s (bands at 11 k-points) and 12 s (bands at 68 k-points) on 4 vCPUs (Intel Xeon).", "r²SCAN+SOC single point with band energies (8 atoms, 36 k-points, with a search for the band edges over many further k-points): 24 s on 16 vCPUs (AMD EPYC).", "Together these used 10 vCPU-minutes."]}}